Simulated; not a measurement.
{"formula": "Co3B7O13Br", "space_group": "F222", "property": "surface energy and band edges", "of": {"face": "(1 1 1)", "terminations": ["B4O3Br, with 3 O at 0.35 Å, 3 O at 1.06 Å, 3 B at 1.21 Å and Co2O at 1.73 Å beneath it as cut", "3 O, with Co2O at 0.40 Å beneath it as cut"]}, "method": {"name": "r²SCAN+U (U = 2.3 eV on Co) on a slab", "program": "dft"}, "notes": ["The slab's two sides differ, so its energy and stress are their means, and any pair of numbers is in the order of the terminations.", "With a U, the d or f electrons at a face may have several states, and no other was sought.", "The slab is bare and stoichiometric. A learned potential (PET-OMat) chose its cut.", "The remaining notes are on the crystal's structure and ground state.", "In our tests on oxides, the gap in r²SCAN with a U missed measured ones by 0.5 eV on average, and was about as often too wide as too narrow.", "r²SCAN+U can choose the wrong magnetic order, or give one to a crystal that really has none.", "With a U, an order of the d orbitals can distort a crystal far more than it really does."], "caution": "Some of these results are doubtful; see the notes after them.", "values": {"mean_surface_energy_J_per_m2": null, "ionisation_energy_eV": null, "electron_affinity_eV": null}, "structure": {"cell": {"a": 12.067, "b": 12.085, "c": 12.095}, "sites": [["Co", "8e", 0.2411, 0, 0], ["Co", "8f", 0, 0.2646, 0], ["Co", "8g", 0, 0, 0.242], ["B", "8h", 0.25, 0.25, 0.0002], ["B", "8i", 0.25, 0.5004, 0.25], ["B", "8j", 0.0003, 0.25, 0.25], ["B", "16k", 0.17, 0.1693, 0.33], ["B", "16k", 0.1695, 0.1704, 0.8304], ["O", "4c", 0.25, 0.25, 0.25], ["O", "4d", 0.25, 0.25, 0.75], ["O", "16k", 0.0697, 0.1532, 0.7694], ["O", "16k", 0.0702, 0.2304, 0.3469], ["O", "16k", 0.1528, 0.0695, 0.269], ["O", "16k", 0.1525, 0.2311, 0.9304], ["O", "16k", 0.2304, 0.0702, 0.847], ["O", "16k", 0.2309, 0.1525, 0.4301], ["Br", "4a", 0, 0, 0], ["Br", "4b", 0, 0, 0.5]], "relaxed_in": "r²SCAN+U (U = 2.3 eV on Co)", "starting_structure": "a calculated one from the Materials Cloud three-dimensional crystals database, as copied in the data set Massive Atomic Diversity", "slab": {"atoms": 144, "thickness_A": 20.9, "surface_cell": {"a": 8.54, "b": 8.54, "gamma": 60.1}}}, "ground_state": {"method": "r²SCAN+U", "program": "dft", "energy_above_hull_meV_per_atom": 9, "magnetic_order": "antiferromagnetic"}, "notes_on_the_results": {"notes": ["As cut, the slab has an electric field inside, from a polar cut or from charge that passes between its sides, and it wasn't relaxed. Another termination of this face needn't have one. Such a field tilts a slab's levels, and makes its energy depend on its thickness. So its figures are unreliable, and none is given as a value.", "The cut breaks 6.3 B–O (1.46 to 1.68 Å), 4.7 Co–Br (2.91 to 3.20 Å) and 4.7 Co–O (2.04 to 2.06 Å) bonds per nm², for the two new faces together.", "The remaining notes are on the crystal's structure and ground state.", "The crystal's relaxation began in space group F-43c with 48 atoms in the primitive cell, and didn't keep that symmetry.", "The crystal lies 9 meV per atom above another structure of this formula, in space group Pca2_1."], "on_the_method": {"known_error": "None applies, since it gives no value."}}, "run_times": {"this_property": ["The learned potential PET-OMat, first guess at the structure, which DFT may not use (48 atoms): 19 s on 4 vCPUs (AMD EPYC).", "The learned potential PET-OMat, screening and relaxations of candidate slabs, 8 runs: from 7 s (at most 96 atoms) to 18 min (at most 200 atoms, 8 faces) on 16 vCPUs, summing to 51 min.", "r²SCAN+U relaxation in a fixed cell, 9 runs (spin-polarised): from 3.6 min (96 atoms, 4 k-points, cell with vacuum, 9 steps) to 27 min (240 atoms, 4 k-points, cell with vacuum, 11 steps) on 16 vCPUs, summing to 97 min.", "r²SCAN+U single point, 17 runs (spin-polarised): from 48 s (48 atoms, 36 k-points) to 47 min (144 atoms, 49 k-points, cell with vacuum) on 16 vCPUs, summing to 2.7 h.", "r²SCAN+U single point, 2 runs (144 atoms, 49 k-points, spin-polarised, cell with vacuum): 30 to 48 min each on 32 vCPUs.", "r²SCAN+U single point with band energies, 3 runs (spin-polarised): from 25 s (48 atoms, 16 k-points, bands at 1 k-point) to 25 min (240 atoms, 6 k-points, bands at 17 k-points, cell with vacuum) on 16 vCPUs, summing to 40 min.", "HSE06 single point with band energies (48 atoms, 16 k-points, bands at 2 k-points, spin-polarised): 3.4 min on 16 vCPUs (AMD EPYC).", "Together these used 136 vCPU-hours.", "These runs were for 6 cuts of its faces together."]}}